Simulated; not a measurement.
{"formula": "CsAlP2SeS6", "space_group": "C2", "property": "refractive index and optical absorption", "method": {"name": "r²SCAN+rVV10 by independent particles, moved to HSE06's gap, without excitons, local fields, phonons or spin–orbit coupling", "program": "dft", "known_error": "In our tests on 54 crystals with direct gaps over 1.2 eV, it missed the refractive index measured below the gap by 3% on average, while Abbe numbers were about a quarter too high, and absorption near the edge was often only half the measured."}, "notes": ["Local fields, which are strong in a molecule or a molecular ion, would lower the index most along its bonds, and can halve the birefringence.", "The onsets share the error of HSE06's gap. In our tests on 150 semiconductors to which it gave 1 to 4 eV, HSE06 missed the measured gap by 0.3 eV on average, and was up to about 1 eV too narrow in ionic ones.", "The remaining notes are on the crystal's structure and ground state.", "The gap in r²SCAN+rVV10 is typically 20 to 30% too narrow, by our tests."], "values": {"refractive_index_at_long_wavelengths": 2.21, "electronic_permittivity": 4.87, "refractive_index_at_589_nm": 2.3, "refractive_index_at_589_nm_by_polarisation": {"perpendicular to the ab plane": 2.16, "along b": 2.34, "along a": 2.4}, "birefringence_at_long_wavelengths": 0.189, "birefringence_at_589_nm": 0.242, "abbe_number": 16, "onset_of_direct_absorption_at_1_per_μm_eV": 3.63, "onset_above_band_gap_eV": 0.09, "onset_of_direct_absorption_at_10_per_μm_eV": 3.82, "direct_absorption_at_589_nm_per_μm": 0, "efficiency_of_an_ideal_solar_cell_0.5_μm_thick_by_direct_absorption_percent": 0.8}, "structure": {"cell": {"a": 8.739, "b": 9.493, "c": 6.872, "beta": 96.87}, "sites": [["Cs", "2a", 0, 0, 0], ["Al", "2b", 0, 0.6027, 0.5], ["P", "4c", 0.2052, 0.2526, 0.5755], ["Se", "2b", 0, 0.1043, 0.5], ["S", "4c", 0.1402, 0.4276, 0.7115], ["S", "4c", 0.1554, 0.6315, 0.2344], ["S", "4c", 0.1803, 0.7755, 0.6613]], "relaxed_in": "r²SCAN+rVV10", "starting_structure": "a calculated one from the Open Quantum Materials Database"}, "ground_state": {"method": "r²SCAN+rVV10", "program": "dft", "energy_above_hull_meV_per_atom": 0, "magnetic_order": "none"}, "notes_on_the_results": {"notes": ["Every transition is moved up by 0.74 eV, which makes the least direct gap 3.61 eV, as in HSE06. The band gap in HSE06 is 3.54 eV, and without phonons nothing is absorbed between the two.", "The transition across r²SCAN+rVV10's least direct gap, at Γ, is weak: its Kane energy 2|p|²/m is 0.13 eV, as a mean over polarisations. The first transition at that point whose mean Kane energy is 1 eV or more lies 0.13 eV higher.", "Some polarisation reaches 1 per μm at 3.62 eV, and at 3.77 eV all of them do, a spread of 0.15 eV. The first polarisation lies at 23° from a and the last at 8° from c, 82° apart.", "Up to 11 eV, the mean ε₂, smoothed by 0.1 eV, has peaks of 4.8 at 5.1 eV, 5.5 at 6.2 eV and 7.8 at 8.7 eV."]}, "run_times": {"this_property": ["HSE06 single point with band energies (11 atoms, 42 k-points, bands at 6 k-points): 12 s on 16 vCPUs (AMD EPYC).", "r²SCAN+rVV10 single point with independent-particle optics (11 atoms, 60 k-points, 30-point k-mesh for the optics, 89 bands, k·p interpolation between the k-points): 47 s on 4 vCPUs (AMD EPYC).", "r²SCAN+rVV10 single point with independent-particle optics (11 atoms, 60 k-points, 1 k-point for the optics, 23 empty bands): 17 s on 4 vCPUs (AMD EPYC).", "Together these used 7.5 vCPU-minutes."]}}